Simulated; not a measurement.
{"formula": "Sb2Te3", "space_group": "Fdd2", "property": "electric field gradients and quadrupole couplings", "method": {"name": "r²SCAN+rVV10", "program": "dft", "known_error": "In our tests on 74 crystals, 83 quadrupole couplings of various elements lay typically 10% from the measured ones, and within 25% four times in five, though small ones can be far off."}, "notes": ["The gradients are for atoms at rest. Vzz is the tensor's principal value of largest size. A coupling is the size of eQVzz/h, for the isotope's tabulated quadrupole moment Q (Stone, IAEA, INDC(NDS)-0833, 2021). A site's number counts its element's sites in the structure's order.", "Spin–orbit coupling is left out, which can move the gradients at and beside Sb and Te. In our tests it moved some heavy elements' by next to nothing, and Bi's in Bi₂Se₃ by over half."], "caution": "The crystal's structure or ground state is in some doubt; see the notes after the results.", "structure": {"cell": {"a": 13.373, "b": 13.768, "c": 7.26}, "sites": [["Sb", "16b", 0.0547, 0.1264, 0], ["Te", "8a", 0, 0, 0.6587], ["Te", "16b", 0.1051, 0.2001, 0.3895]], "relaxed_in": "r²SCAN+rVV10", "starting_structure": "a calculated one from the Alexandria database"}, "values": {"sites": {"Sb": {"Vzz_1e21_V_per_m2": -8.18, "asymmetry": 0.07, "Vzz_axis": "towards a neighbouring Te", "isotope": "121Sb", "quadrupole_coupling_size_MHz": 107, "highest_NQR_line_MHz": 32.2}, "Te1": {"Vzz_1e21_V_per_m2": 16.2, "asymmetry": 0.19}, "Te2": {"Vzz_1e21_V_per_m2": -22.2, "asymmetry": 0.53}}}, "ground_state": {"method": "r²SCAN+rVV10", "program": "dft", "energy_above_hull_meV_per_atom": 92, "magnetic_order": "none"}, "notes_on_the_results": {"notes": ["Among the atoms of Sb, Vzz lies along 4 different directions.", "By Löwdin's projections, Sb's p orbital along the axis of Vzz holds 0.96 electrons, and the two across it 0.91 each on average. These counts move charge from anions to cations, so they compare only between sites with like neighbours, and to about 0.03 electron. In our tests an imbalance of under 0.2 electron followed the gradient poorly.", "The remaining notes are on the crystal's structure and ground state.", "The crystal lies 92 meV per atom above another structure of this formula, a measured one (COD 9007590) in space group R-3m, whose strongest bonds, judged by their lengths, form layers.", "The ground state's bands, in r²SCAN+rVV10, touch or overlap only slightly, and that functional can close a real gap.", "Spin–orbit coupling takes the ground state's density of states at the Fermi level from 0.04 to 0.07 per eV per atom."]}, "run_times": {"this_property": ["r²SCAN+rVV10 single point with electric field gradients (10 atoms, 5×5×5 k-mesh): 34 s on 4 vCPUs (AMD EPYC).", "r²SCAN+rVV10 single point (10 atoms, 5×5×5 k-mesh): 50 s on 4 vCPUs (AMD EPYC).", "Together these used 5.6 vCPU-minutes."]}}